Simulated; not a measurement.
{"formula": "MnS", "space_group": "F-43m", "property": "the optical frequencies, with the atoms that move in each", "method": {"name": "lattice dynamics at Γ, starting from the crystal as relaxed in BLYP", "program": "our DFT code", "run_in": "BLYP", "as_run": ["Our DFT code calculated the vibrations at Γ by perturbation theory in BLYP, for the relaxed crystal, in its magnetic order and averaged over that order's domains."], "in_general": "The harmonic frequencies at the zone centre of the primitive cell are calculated in the ground state's own method and magnetic order, for a metal or an insulator. They leave out the longitudinal shift, anharmonicity and the rest of the zone, so they can't show that a crystal is stable. Against 15 or more crystals' measurements, r²SCAN's and HSE06's highest frequency was typically 2 or 3% off, more if soft. Our DFT code gives the force constants, or VASP the forces on displaced atoms, from which our own scripts take them. The scripts impose the crystal's symmetry and the acoustic sum rule, and find the modes."}, "notes": ["Our DFT code calculated the vibrations at Γ by perturbation theory in BLYP, for the relaxed crystal, in its magnetic order and averaged over that order's domains."], "values": {"lowest_optical_vibration_at_Γ_in_cm⁻¹": 262, "highest_vibration_at_Γ_without_the_longitudinal_shift_in_cm⁻¹": 262}, "structure": {"cell": {"a": 5.582}, "sites": [["Mn", "4a", 0, 0, 0], ["S", "4c", 0.25, 0.25, 0.25]], "relaxed_in": "BLYP", "starting_structure": "a measured one from the Crystallography Open Database"}, "notes_on_the_results": {"notes": ["Optical vibrations at Γ in cm⁻¹: 262 (×3). Its kinetic energy is 63% S and 37% Mn. In a polar crystal these are the transverse frequencies.", "Each element's frequency in cm⁻¹, if one of its atoms moved in every primitive cell, all in step, with the other atoms held, as a root mean square over sites and directions: Mn 159 and S 209. That leaves out the forces between an atom and its own copies, the nearest 3.9 Å away, so an atom that moved alone could be far faster. The root mean square of all the frequencies at Γ, with the three acoustic ones as zero, is 186 cm⁻¹."]}, "run_times": {"this_calculation": ["Our DFT code, BLYP DFPT Γ-point phonons with their ground state (8 atoms, 147 k-points, spin-polarised): 74 s on 16 vCPUs (Intel Xeon)."]}}